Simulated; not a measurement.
{"series": "ZnO with 8 X on cation sites, in a cell of 48 formula units, stress-free", "what_changes": "the element X", "about": "These values are gathered from the members' own records, and the series may have further members that aren't given here. A pair of members is compared in the methods that have both. The methods disagree on it if two put it in opposite orders, each by more than any stated margin, and it's otherwise too close to tell if one is within that margin. Signs are counted likewise. A percentage is null where the mean size is within the margin. Agreement between methods doesn't show that they're right.", "quantities": [{"quantity": "the rock salt phase's energy over the wurtzite phase's, in meV per formula unit", "methods_and_checks": ["DFT, from structures that the learned potential PET-MAD proposed. Each semilocal functional has its own relaxations, and any other method is a single point on those of r²SCAN+rVV10. Rock salt's cations are always quasi-random. The nearest checks against measurements follow, for r²SCAN+rVV10. The dopant's share past which rock salt is lower than wurtzite, against where it first appears in films: 33% off on 4 values (mark 25%). This missed our marks. It's 49% against 35 to 40% in AlScN, 37% against 58% in ZnMgO, and 19% against 30% in AlCrN."], "members": [{"member": "Mg", "r²SCAN+rVV10": 84.4, "r²SCAN": 136.3, "PBEsol": 149.3, "LDA": 134.5, "HSE06": 191.1}, {"member": "Be", "r²SCAN+rVV10": 264.2, "r²SCAN": 295.4, "PBEsol": 305.4, "LDA": 312.3, "HSE06": 327.0}, {"member": "Ca", "r²SCAN+rVV10": 79.8, "r²SCAN": 132.3, "PBEsol": 143.2, "LDA": 125.2, "HSE06": 189.9}, {"member": "Sr", "r²SCAN+rVV10": 132.6, "r²SCAN": 171.9, "PBEsol": 173.0, "LDA": 164.8, "HSE06": 223.5}, {"member": "Cd", "r²SCAN+rVV10": 129.7, "r²SCAN": 184.8, "PBEsol": 202.0, "LDA": 193.4, "HSE06": 248.3}, {"member": "Mn", "note": "Its own record lists a doubt. In r²SCAN+rVV10 the wurtzite phase has almost no gap, for which the run's four k-points are few. In r²SCAN+rVV10 the rock salt phase has almost no gap, for which the run's four k-points are few.", "r²SCAN+rVV10": 117.4, "r²SCAN": 170.4, "PBEsol": 192.6, "LDA": 185.8, "HSE06": 222.3}, {"member": "Co", "note": "Its own record lists a doubt. In r²SCAN+rVV10 the wurtzite phase has almost no gap, for which the run's four k-points are few.", "r²SCAN+rVV10": 124.0, "r²SCAN": 179.4, "PBEsol": 191.7, "LDA": 166.0, "HSE06": 231.9}], "agreement": {"margin": 2.0, "all methods": {"on_each_member's_sign": {"agree": 7, "disagree": 0}, "on_each_pair's_order": {"agree": 16, "disagree": 4, "too_close_to_tell": 1}}, "r²SCAN against r²SCAN+rVV10": {"on_each_member's_sign": {"agree": 7, "disagree": 0}, "on_each_pair's_order": {"agree": 18, "disagree": 2, "too_close_to_tell": 1}, "mean_difference": 48.3, "mean_absolute_difference_as_percent_of_the_mean_size": 36.3, "mean_absolute_difference_in_changes_between_members_as_percent_of_their_mean_size": 15.9}, "PBEsol against r²SCAN+rVV10": {"on_each_member's_sign": {"agree": 7, "disagree": 0}, "on_each_pair's_order": {"agree": 17, "disagree": 3, "too_close_to_tell": 1}, "mean_difference": 60.7, "mean_absolute_difference_as_percent_of_the_mean_size": 45.6, "mean_absolute_difference_in_changes_between_members_as_percent_of_their_mean_size": 25.8}, "LDA against r²SCAN+rVV10": {"on_each_member's_sign": {"agree": 7, "disagree": 0}, "on_each_pair's_order": {"agree": 17, "disagree": 3, "too_close_to_tell": 1}, "mean_difference": 50.0, "mean_absolute_difference_as_percent_of_the_mean_size": 37.5, "mean_absolute_difference_in_changes_between_members_as_percent_of_their_mean_size": 23.7}, "HSE06 against r²SCAN+rVV10": {"on_each_member's_sign": {"agree": 7, "disagree": 0}, "on_each_pair's_order": {"agree": 17, "disagree": 2, "too_close_to_tell": 2}, "mean_difference": 100.0, "mean_absolute_difference_as_percent_of_the_mean_size": 75.3, "mean_absolute_difference_in_changes_between_members_as_percent_of_their_mean_size": 31.5}}}, {"quantity": "the wurtzite phase's gap, in eV", "methods_and_checks": ["DFT, from structures that the learned potential PET-MAD proposed. Each semilocal functional has its own relaxations, and any other method is a single point on those of r²SCAN+rVV10. The gap counts a defect's level. The nearest checks against measurements follow. The HSE06 gap, against AlScN, AlBN, AlYN and ZnMgO films: 12% off on 13 values (mark 10%); the changes are 39% off; 7 of 8 go the right way. This missed our marks."], "members": [{"member": "Mg", "r²SCAN+rVV10": 1.62, "r²SCAN": 1.67, "PBEsol": 1.11, "LDA": 1.2, "HSE06": 2.96}, {"member": "Be", "r²SCAN+rVV10": 1.77, "r²SCAN": 1.81, "PBEsol": 1.26, "LDA": 1.37, "HSE06": 3.1}, {"member": "Ca", "r²SCAN+rVV10": 1.69, "r²SCAN": 1.73, "PBEsol": 1.22, "LDA": 1.31, "HSE06": 2.99}, {"member": "Sr", "r²SCAN+rVV10": 1.57, "r²SCAN": 1.61, "PBEsol": 1.11, "LDA": 1.19, "HSE06": 2.85}, {"member": "Cd", "r²SCAN+rVV10": 0.89, "r²SCAN": 0.94, "PBEsol": 0.43, "LDA": 0.49, "HSE06": 2.17}, {"member": "Mn", "note": "Its own record lists a doubt. In r²SCAN+rVV10 the wurtzite phase has almost no gap, for which the run's four k-points are few.", "r²SCAN+rVV10": 0.03, "r²SCAN": 0.03, "PBEsol": 0.0, "LDA": 0.0, "HSE06": 1.35}, {"member": "Co", "note": "Its own record lists a doubt. In r²SCAN+rVV10 the wurtzite phase has almost no gap, for which the run's four k-points are few.", "r²SCAN+rVV10": 0.02, "r²SCAN": 0.07, "PBEsol": 0.0, "LDA": 0.0, "HSE06": 1.93}], "agreement": {"margin": 0.03, "all methods": {"on_each_member's_sign": {"agree": 5, "disagree": 0, "too_close_to_tell": 2}, "on_each_pair's_order": {"agree": 18, "disagree": 0, "too_close_to_tell": 3}}, "r²SCAN against r²SCAN+rVV10": {"on_each_member's_sign": {"agree": 5, "disagree": 0, "too_close_to_tell": 2}, "on_each_pair's_order": {"agree": 20, "disagree": 0, "too_close_to_tell": 1}, "mean_difference": 0.0386, "mean_absolute_difference_as_percent_of_the_mean_size": 3.6, "mean_absolute_difference_in_changes_between_members_as_percent_of_their_mean_size": 1.9}, "PBEsol against r²SCAN+rVV10": {"on_each_member's_sign": {"agree": 5, "disagree": 0, "too_close_to_tell": 2}, "on_each_pair's_order": {"agree": 19, "disagree": 0, "too_close_to_tell": 2}, "mean_difference": -0.351, "mean_absolute_difference_as_percent_of_the_mean_size": 32.4, "mean_absolute_difference_in_changes_between_members_as_percent_of_their_mean_size": 26.2}, "LDA against r²SCAN+rVV10": {"on_each_member's_sign": {"agree": 5, "disagree": 0, "too_close_to_tell": 2}, "on_each_pair's_order": {"agree": 19, "disagree": 0, "too_close_to_tell": 2}, "mean_difference": -0.29, "mean_absolute_difference_as_percent_of_the_mean_size": 26.7, "mean_absolute_difference_in_changes_between_members_as_percent_of_their_mean_size": 21.1}, "HSE06 against r²SCAN+rVV10": {"on_each_member's_sign": {"agree": 5, "disagree": 0, "too_close_to_tell": 2}, "on_each_pair's_order": {"agree": 19, "disagree": 0, "too_close_to_tell": 2}, "mean_difference": 1.39, "mean_absolute_difference_as_percent_of_the_mean_size": 128.6, "mean_absolute_difference_in_changes_between_members_as_percent_of_their_mean_size": 21.9}}}, {"quantity": "the barrier to uniform reversal by the layered hexagonal structure, in meV per formula unit", "methods_and_checks": ["DFT, from structures that the learned potential PET-MAD proposed. Each semilocal functional has its own relaxations, and any other method is a single point on those of r²SCAN+rVV10. A barrier is its top over the starting state, so it leaves out the larger climb from any lower structure on the way. Barriers have no measured values. The nearest checks against measurements follow, for r²SCAN+rVV10. The steepest slope of a uniform reversal's energy against its polarisation, in stress-free cells, against alloy films' coercive fields: 4.0 times as large on 9 values (mark 50%). This missed our marks. In clamped AlScN it's 6 times. Films switch by nuclei and moving walls. That slope's relative changes, against those of coercive fields: the changes are 39% off; 12 of 14 go the right way. This met our marks."], "members": [{"member": "Mg", "r²SCAN+rVV10": 77.3, "r²SCAN": 87.9, "PBEsol": 89.6, "LDA": 88.7, "HSE06": 99.6}, {"member": "Be", "r²SCAN+rVV10": 170.3, "r²SCAN": 172.9, "PBEsol": 175.1, "LDA": 185.4, "HSE06": 177.0}, {"member": "Ca", "r²SCAN+rVV10": 81.7, "r²SCAN": 92.2, "PBEsol": 91.8, "LDA": 90.2, "HSE06": 103.9}, {"member": "Sr", "r²SCAN+rVV10": 128.6, "r²SCAN": 136.2, "PBEsol": 131.8, "LDA": 137.1, "HSE06": 147.9}, {"member": "Cd", "r²SCAN+rVV10": 102.0, "r²SCAN": 113.1, "PBEsol": 115.3, "LDA": 117.6, "HSE06": 127.4}, {"member": "Mn", "note": "Its own record lists a doubt. In r²SCAN+rVV10 the wurtzite phase has almost no gap, for which the run's four k-points are few. In images of the route by the layered hexagonal structure, the DFT code warned of lower_energy_magnetic_state. In r²SCAN+rVV10 the top of the route by the layered hexagonal structure has almost no gap, for which the run's four k-points are few. In the r²SCAN+rVV10 relaxation's own k-point and electronic state, the top of the route by the layered hexagonal structure lies at 91.8 meV per formula unit, and not 88.9.", "r²SCAN+rVV10": 88.9, "r²SCAN": 100.5, "PBEsol": 105.2, "LDA": 106.6, "HSE06": 112.7}, {"member": "Co", "note": "Its own record lists a doubt. In r²SCAN+rVV10 the wurtzite phase has almost no gap, for which the run's four k-points are few. In images of the route by the layered hexagonal structure, the DFT code warned of lower_energy_magnetic_state. In the top of the route by the layered hexagonal structure the DFT code warned of lower_energy_magnetic_state. In r²SCAN+rVV10 the top of the route by the layered hexagonal structure has almost no gap, for which the run's four k-points are few.", "r²SCAN+rVV10": 110.8, "r²SCAN": 122.6, "PBEsol": 126.1, "LDA": 119.8, "HSE06": 135.3}], "agreement": {"margin": 2.0, "all methods": {"on_each_member's_sign": {"agree": 7, "disagree": 0}, "on_each_pair's_order": {"agree": 20, "disagree": 0, "too_close_to_tell": 1}}, "r²SCAN against r²SCAN+rVV10": {"on_each_member's_sign": {"agree": 7, "disagree": 0}, "on_each_pair's_order": {"agree": 21, "disagree": 0}, "mean_difference": 9.4, "mean_absolute_difference_as_percent_of_the_mean_size": 8.7, "mean_absolute_difference_in_changes_between_members_as_percent_of_their_mean_size": 9.2}, "PBEsol against r²SCAN+rVV10": {"on_each_member's_sign": {"agree": 7, "disagree": 0}, "on_each_pair's_order": {"agree": 21, "disagree": 0}, "mean_difference": 10.8, "mean_absolute_difference_as_percent_of_the_mean_size": 9.9, "mean_absolute_difference_in_changes_between_members_as_percent_of_their_mean_size": 16.1}, "LDA against r²SCAN+rVV10": {"on_each_member's_sign": {"agree": 7, "disagree": 0}, "on_each_pair's_order": {"agree": 20, "disagree": 0, "too_close_to_tell": 1}, "mean_difference": 12.3, "mean_absolute_difference_as_percent_of_the_mean_size": 11.3, "mean_absolute_difference_in_changes_between_members_as_percent_of_their_mean_size": 12.1}, "HSE06 against r²SCAN+rVV10": {"on_each_member's_sign": {"agree": 7, "disagree": 0}, "on_each_pair's_order": {"agree": 21, "disagree": 0}, "mean_difference": 20.6, "mean_absolute_difference_as_percent_of_the_mean_size": 19.0, "mean_absolute_difference_in_changes_between_members_as_percent_of_their_mean_size": 17.3}}}, {"quantity": "the barrier on the lowest free path found, in meV per formula unit", "methods_and_checks": ["DFT, from structures that the learned potential PET-MAD proposed. Each semilocal functional has its own relaxations, and any other method is a single point on those of r²SCAN+rVV10. A barrier is its top over the starting state, so it leaves out the larger climb from any lower structure on the way. On a free path the rows of atoms needn't reverse in step, so its barrier depends on the cell's size. The main method is r²SCAN+rVV10. The other methods have only the saddle that is highest in the main one. Barriers have no measured values. The nearest checks against measurements follow, for r²SCAN+rVV10. The steepest slope of a uniform reversal's energy against its polarisation, in stress-free cells, against alloy films' coercive fields: 4.0 times as large on 9 values (mark 50%). This missed our marks. In clamped AlScN it's 6 times. Films switch by nuclei and moving walls. That slope's relative changes, against those of coercive fields: the changes are 39% off; 12 of 14 go the right way. This met our marks."], "members": [{"member": "Mg", "r²SCAN+rVV10": 62.5, "r²SCAN": 57.7, "PBEsol": 56.0, "LDA": 62.9, "HSE06": 51.7}, {"member": "Be", "r²SCAN+rVV10": 57.1, "r²SCAN": 52.1, "PBEsol": 51.2, "LDA": 58.2, "HSE06": 45.7}, {"member": "Ca", "r²SCAN+rVV10": 47.5, "r²SCAN": 45.4, "PBEsol": 44.9, "LDA": 49.3, "HSE06": 43.7}, {"member": "Sr", "r²SCAN+rVV10": 41.3, "r²SCAN": 35.6, "PBEsol": 35.7, "LDA": 42.2, "HSE06": 30.6}, {"member": "Cd", "r²SCAN+rVV10": 59.4, "r²SCAN": 54.9, "PBEsol": 53.0, "LDA": 59.7, "HSE06": 50.5}, {"member": "Mn", "note": "Its own record lists a doubt. In r²SCAN+rVV10 the wurtzite phase has almost no gap, for which the run's four k-points are few. In the free path's top the DFT code warned of lower_energy_magnetic_state. In r²SCAN+rVV10 the free path's top has almost no gap, for which the run's four k-points are few.", "r²SCAN+rVV10": 63.7, "r²SCAN": 58.4, "PBEsol": 56.3, "LDA": 63.5, "HSE06": 52.4}, {"member": "Co", "note": "Its own record lists a doubt. In r²SCAN+rVV10 the wurtzite phase has almost no gap, for which the run's four k-points are few. In r²SCAN+rVV10 the free path's top has almost no gap, for which the run's four k-points are few.", "r²SCAN+rVV10": 67.3, "r²SCAN": 62.3, "PBEsol": 59.2, "LDA": 66.3, "HSE06": 56.3}], "agreement": {"margin": 2.0, "all methods": {"on_each_member's_sign": {"agree": 7, "disagree": 0}, "on_each_pair's_order": {"agree": 16, "disagree": 0, "too_close_to_tell": 5}}, "r²SCAN against r²SCAN+rVV10": {"on_each_member's_sign": {"agree": 7, "disagree": 0}, "on_each_pair's_order": {"agree": 20, "disagree": 0, "too_close_to_tell": 1}, "mean_difference": -4.63, "mean_absolute_difference_as_percent_of_the_mean_size": 8.1, "mean_absolute_difference_in_changes_between_members_as_percent_of_their_mean_size": 10.9}, "PBEsol against r²SCAN+rVV10": {"on_each_member's_sign": {"agree": 7, "disagree": 0}, "on_each_pair's_order": {"agree": 19, "disagree": 0, "too_close_to_tell": 2}, "mean_difference": -6.07, "mean_absolute_difference_as_percent_of_the_mean_size": 10.7, "mean_absolute_difference_in_changes_between_members_as_percent_of_their_mean_size": 17.9}, "LDA against r²SCAN+rVV10": {"on_each_member's_sign": {"agree": 7, "disagree": 0}, "on_each_pair's_order": {"agree": 19, "disagree": 0, "too_close_to_tell": 2}, "mean_difference": 0.471, "mean_absolute_difference_as_percent_of_the_mean_size": 1.4, "mean_absolute_difference_in_changes_between_members_as_percent_of_their_mean_size": 10.0}, "HSE06 against r²SCAN+rVV10": {"on_each_member's_sign": {"agree": 7, "disagree": 0}, "on_each_pair's_order": {"agree": 17, "disagree": 0, "too_close_to_tell": 4}, "mean_difference": -9.7, "mean_absolute_difference_as_percent_of_the_mean_size": 17.0, "mean_absolute_difference_in_changes_between_members_as_percent_of_their_mean_size": 24.1}}}, {"quantity": "the polarisation that reverses by the layered hexagonal structure, in μC/cm²", "methods_and_checks": ["DFT, from structures that the learned potential PET-MAD proposed. Each semilocal functional has its own relaxations, and any other method is a single point on those of r²SCAN+rVV10. The nearest checks against measurements follow, for r²SCAN+rVV10. The polarisation, against the remanent one of AlScN, AlBN, AlYN, AlGdN, GaScN and ZnMgO films: 7% off on 15 values (mark 10%); the changes are 37% off; 6 of 6 go the right way. This met our marks."], "members": [{"member": "Mg", "r²SCAN+rVV10": 84.1, "r²SCAN": 83.6, "PBEsol": 84.2, "LDA": 86.7}, {"member": "Be", "r²SCAN+rVV10": 90.6, "r²SCAN": 90.0, "PBEsol": 90.8, "LDA": 93.4}, {"member": "Ca", "r²SCAN+rVV10": 75.7, "r²SCAN": 75.6, "PBEsol": 77.2, "LDA": 78.9}, {"member": "Sr", "r²SCAN+rVV10": 75.9, "r²SCAN": 75.5, "PBEsol": 76.2, "LDA": 78.3}, {"member": "Cd", "r²SCAN+rVV10": 81.3, "r²SCAN": 80.8, "PBEsol": 81.8, "LDA": 84.3}, {"member": "Mn", "note": "No value, for a reason that its own record gives."}, {"member": "Co", "note": "No value, for a reason that its own record gives."}], "agreement": {"margin": 0.3, "all methods": {"on_each_member's_sign": {"agree": 5, "disagree": 0}, "on_each_pair's_order": {"agree": 9, "disagree": 0, "too_close_to_tell": 1}}, "r²SCAN against r²SCAN+rVV10": {"on_each_member's_sign": {"agree": 5, "disagree": 0}, "on_each_pair's_order": {"agree": 9, "disagree": 0, "too_close_to_tell": 1}, "mean_difference": -0.42, "mean_absolute_difference_as_percent_of_the_mean_size": 0.5, "mean_absolute_difference_in_changes_between_members_as_percent_of_their_mean_size": 2.9}, "PBEsol against r²SCAN+rVV10": {"on_each_member's_sign": {"agree": 5, "disagree": 0}, "on_each_pair's_order": {"agree": 9, "disagree": 0, "too_close_to_tell": 1}, "mean_difference": 0.52, "mean_absolute_difference_as_percent_of_the_mean_size": 0.6, "mean_absolute_difference_in_changes_between_members_as_percent_of_their_mean_size": 8.2}, "LDA against r²SCAN+rVV10": {"on_each_member's_sign": {"agree": 5, "disagree": 0}, "on_each_pair's_order": {"agree": 9, "disagree": 0, "too_close_to_tell": 1}, "mean_difference": 2.8, "mean_absolute_difference_as_percent_of_the_mean_size": 3.4, "mean_absolute_difference_in_changes_between_members_as_percent_of_their_mean_size": 5.3}}}]}